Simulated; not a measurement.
{"formula": "Ag2Cu2O3", "space_group": "I4_1/amd", "property": "altermagnetism and spin splitting", "method": {"name": "r²SCAN", "program": "dft", "known_error": "Its classing of a given order agreed with a second analysis for all 137 antiferromagnets in our tests, so it is as sure as the calculated order and structure."}, "notes": ["In the calculated order, spins are opposed in half of the Cu–Cu pairs at 2.94 Å and in 3/4 at 3.39 Å. The real crystal's pattern can be another.", "The remaining notes are on the crystal's structure and ground state.", "r²SCAN binds monovalent Cu in oxides too weakly against divalent Cu and the metal, by about 0.1 eV for each Cu atom in our test against measurement. So it makes Cu₂O unstable against CuO and Cu, though the real one is stable.", "r²SCAN can choose the wrong magnetic order, or give one to a crystal that really has none."], "caution": "The crystal's structure or ground state is in some doubt; see the notes after the results.", "structure": {"origin_choice": 2, "cell": {"a": 5.871, "c": 10.719}, "sites": [["Ag", "8c", 0, 0, 0], ["Cu", "8d", 0, 0, 0.5], ["O", "4b", 0, 0.25, 0.375], ["O", "8e", 0, 0.25, 0.1372]], "relaxed_in": "r²SCAN", "starting_structure": "a measured one from the Crystallography Open Database"}, "values": {"is_altermagnet": false, "largest_spin_moment_within_a_sphere_μB": 0.58, "best_other_order_less_best_altermagnet_meV_per_magnetic_atom": -16}, "ground_state": {"method": "r²SCAN", "program": "dft", "energy_above_hull_meV_per_atom": 8, "magnetic_order": "antiferromagnetic"}, "notes_on_the_results": {"notes": ["It isn't an altermagnet, since a translation takes one spin's atoms to the other's, which makes the two spins' bands the same at every k-point. Of the orders that were searched, the best altermagnet lies 16 meV per Cu higher. That compares the best order of each sort on the structure and k-points of the search's rougher runs, and so leaves out what each gains by relaxing.", "The remaining notes are on the crystal's structure and ground state.", "In its magnetic order, a distortion strains the crystal by up to 0.9% and shifts atoms by up to 0.02 Å, which is averaged out in the structure that is given.", "Without a U, the gap in r²SCAN of a compound with moments on an open d shell can be several times too narrow."]}}